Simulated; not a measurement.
{"property": "migration barrier of a dopant or an impurity", "host": "La2O3", "host_structure": "hexagonal", "guest": "Co", "defect": "interstitial Co", "charge": 0, "unpaired_electrons": 1, "choice_of_charge": "A rough first look in r²SCAN tried the charges +3, +2, +1 and 0. This one was taken as the lowest of those over part of the gap. It needn't be the stable one at a given Fermi level.", "definition": "The highest point of the lowest path that was found on which the guest can travel without end in at least one direction, counted from the defect's lowest form (a form is a relaxed local minimum), at a fixed charge and spin. As for diffusion in equilibrium, the path needn't pass through that form, though a guest that starts there has to get out of it first. The guest may take a host atom's site while that atom stays beside it (within 3.3 Å for the lowest form, unless the path has a lower one, and about 4.7 Å on the way, or 0.3 Å more in the larger cell). It leaves out the energy to form the defect, and any trapping at others.", "method": "Plane-wave PAW DFT in our DFT code, on the host's r²SCAN lattice, with the supercell fixed and all atoms free. Forms were relaxed from many starts and joined by climbing-image elastic bands, in r²SCAN at 420 eV, in 90 sites with one mean-value k-point. The search then went on from its low forms and hops in 240 sites with the Γ point. In all it took 96 relaxations and 60 bands in r²SCAN. r²SCAN's barrier is from single points on the deciding structures, at 520 eV with one mean-value k-point. HSE06's adds to each of those the change from r²SCAN to HSE06 in the 90-site cell, where both relaxed the forms and the bands. HSE06 had no search of its own. The number of unpaired electrons was held, and a path on which it changes could be lower. There is no zero-point, thermal, spin–orbit or added dispersion term.", "known_errors": "Against measured barriers of interstitials, r²SCAN missed 13 in covalent semiconductors, mostly silicon, by 0.11 eV on average (at worst 0.75 too low); 5 of H, Li and He in TiO₂, SnO₂ and In₂O₃ by 0.42 eV on average (at worst 1.15 too low); and 10 loosely measured ones, most in nitrides, by 0.43 eV on average (at worst 1.15 too low). HSE06 did about as well. None was of a halogen or in HfO₂, ZrO₂ or Al₂O₃, and a measured barrier can include trapping or be along a harder direction. The search can miss a lower form or path. A second one, with other random starts and twice the effort, moved 3 of 97 barriers by over 0.1 eV. VASP, on the same structures, came within 0.02 eV of 18 r²SCAN barriers of closed-shell defects in hosts with a gap, on average, and 0.11 at worst.", "migration_barrier_eV": {"r2SCAN": 0.59, "HSE06": 0.7}, "r2SCAN_barrier_is_for_travel": "within the (0 0 1) plane", "directions": {"about": "These are r²SCAN's as relaxed, and those by extent count from form A. Directions and planes are in the conventional cell, and stand for their equivalents, which together may span more dimensions than one path does. All but the lowest had a lighter search, and so are upper bounds.", "r2SCAN_barriers_by_extent_of_travel_eV": {"within the (0 0 1) plane": 0.59, "in all three dimensions": 0.65}}, "path": {"about": "Structures and energies here are r²SCAN's as relaxed, before the final single points, and energies count from form A. A letter stands for all of a form's copies by symmetry, and a hop may be taken either way. Up to five of the lowest forms are listed, with those on the path. Other atoms than those named may lie well off their sites.", "forms": {"A": {"r2SCAN_energy_eV": 0.0, "is": "Co between the sites. Nearest to the guest are 2 O at 1.77 to 1.86 Å."}, "B": {"r2SCAN_energy_eV": 0.35, "is": "Co between the sites. Nearest to the guest are 2 O at 1.83 Å."}, "C": {"r2SCAN_energy_eV": 0.38, "is": "Co between the sites. Nearest to the guest are 3 O at 1.96 to 2.02 Å and 1 La at 2.31 Å."}, "D": {"r2SCAN_energy_eV": 0.6, "is": "Co between the sites. Nearest to the guest are 4 O at 2.09 to 2.31 Å and 2 La at 2.33 to 2.34 Å."}}, "hops": [{"hop": 1, "between": ["C", "B"], "largest_moves": "Co by 1.2 Å", "r2SCAN_energies_along_it_eV": [0.38, 0.44, 0.59, 0.38, 0.35], "is_the_highest": true, "its_moments_or_occupations_change_on_the_way": true}], "a_sequence_of_hops_that_repeats": [1, 1], "at_the_highest_saddle": "Nearest to the guest are 2 O at 1.84 to 1.92 Å.", "r2SCAN_top_of_the_lowest_path_found_that_passes_through_A_as_relaxed_eV": 0.6, "in_HSE06": "Its value is from another path than this one, which comes close in r²SCAN."}, "r2SCAN_as_relaxed_by_sites_in_the_supercell_eV": {"90": 0.54, "240": 0.59, "90, for the larger cell's form and saddle": 0.54}, "structures": {"about": "The cells are the host's r²SCAN ones. The atoms are those within 4.5 Å of the guest, in Å from it, as r²SCAN relaxed them. The saddle needn't lie beside the lowest form.", "space_group": "P-3m1 (164)", "conventional_cell_ang": [[3.936, 0.0, 0.0], [-1.968, 3.408, 0.0], [0.0, 0.0, 6.124]], "supercell_ang": [[15.743, 0.0, 0.0], [-7.872, 13.634, 0.0], [0.0, 0.0, 18.372]], "lowest_form": ["Co 0.00 0.00 0.00", "O 1.24 0.72 1.03", "O -1.15 -0.67 -1.30", "La -1.42 1.84 -0.82", "La 0.89 -2.16 -0.82", "La -1.30 -0.75 2.38", "O 0.72 2.74 -1.42", "O 2.73 -0.75 -1.42", "La 2.72 1.57 -0.78", "O -3.35 0.49 0.78", "O -1.25 -3.15 0.78", "O -1.23 1.54 2.96", "O 0.73 -1.84 2.96", "La 0.78 2.70 2.35", "La 2.73 -0.68 2.35", "La -3.19 -1.84 -0.70", "O -1.31 1.62 -3.22", "O 0.75 -1.94 -3.22", "La -1.19 -0.69 -3.81", "O -1.34 3.87 0.71", "O 2.68 -3.09 0.71", "O 2.77 1.59 3.10", "O 2.69 1.55 -3.22"], "highest_saddle": ["Co 0.00 0.00 0.00", "O 1.40 -0.32 -1.15", "O -0.51 0.75 1.70", "O -2.26 -0.19 -0.76", "La -0.53 1.01 -2.11", "La 1.67 -0.40 1.92", "La -2.56 -0.36 1.66", "O 1.59 -2.57 0.91", "O -0.49 3.10 -0.96", "La 1.52 -2.62 -1.56", "La -0.45 3.10 1.48", "O -0.60 -1.53 -3.20", "O 3.45 0.75 0.89", "O -2.45 -2.59 0.91", "O -0.43 -1.77 3.21", "La -2.37 -2.49 -1.53", "O -0.45 -3.72 -0.90", "La 3.45 0.81 -1.55", "La -0.43 -3.69 1.55", "O 1.55 2.11 -3.13", "O 1.73 2.07 3.12", "O -2.56 2.01 -3.07"]}, "warnings_in_any_run_including_those_set_aside": {"cutoff_below_recommended": "The cutoff of 420 eV is below the recommended 500 eV.", "changed_orbitals": "An atom's p, d or f electrons moved to other orbitals or atoms between two SCF runs.", "lost_moment": "An atom or the cell lost its initial magnetic moment.", "changed_spin": "The magnetic moment of an atom or the cell changed by 0.2 Bohr magnetons between two SCF runs.", "neb_electronic_states": "The barrier may be based on energies from two different electronic states.", "neb_end_point": "The first end point is at least 0.282 eV higher than another geometry on the same side of the energy maximum, so the barrier from this end point is underestimated."}, "run_times": ["a first look at one charge, with several r²SCAN relaxations side by side, in our DFT code (91 atoms): 705 s on 16 vCPUs (AMD EPYC).", "a stretch of the search, which is many r²SCAN relaxations and elastic bands, in our DFT code, 6 runs (91 to 241 atoms): 4,861 to 7,511 s each on 16 vCPUs (AMD EPYC).", "r²SCAN single point, in our DFT code, 2 runs (91 atoms): 35 to 76 s each on 16 vCPUs (AMD EPYC).", "a stretch of the search, which is many r²SCAN relaxations and elastic bands, in our DFT code (241 atoms): 7,192 s on 32 vCPUs (AMD EPYC).", "r²SCAN single point, at the higher cutoff and on the finer mesh, in our DFT code, 3 runs (241 atoms): 258 to 374 s each on 16 vCPUs (AMD EPYC).", "relaxations in r²SCAN and then in HSE06, in our DFT code (91 atoms): 305 s on 16 vCPUs (AMD EPYC).", "elastic bands in r²SCAN and then in HSE06, with their ends' relaxations, in our DFT code, 2 runs (91 atoms): 1,695 to 2,345 s each on 16 vCPUs (AMD EPYC).", "elastic bands in r²SCAN and then in HSE06, with their ends' relaxations, in our DFT code (91 atoms): 1,669 s on 32 vCPUs (AMD EPYC).", "HSE06 single point, in our DFT code (91 atoms): 239 s on 16 vCPUs (AMD EPYC)."]}